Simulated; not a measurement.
{"formula": "DyFeSi", "space_group": "P4/nmm", "property": "altermagnetism and spin splitting", "method": {"name": "r²SCAN", "program": "our DFT code", "known_error": "Its classing of a given order agreed with a second analysis for all 137 antiferromagnets in our tests, so it is as sure as the calculated order and structure."}, "notes": ["In the calculated order, spins are opposed in half of the Fe–Fe pairs at 2.87 Å and in all at 4.06 Å. The real crystal's pattern can be another.", "The class leaves out the moments of the 4f electrons that are held in the core, and so holds only while those have no order of their own.", "The remaining notes are on the crystal's structure and ground state.", "Dy is calculated as trivalent, with its 4f electrons held in the core, so their moment and levels are left out. Its PAW file is pslibrary's, regenerated with an added f projector that was set by agreement with VASP.", "r²SCAN puts the magnetic metals Cr, Fe and Co too low in energy beside many of their compounds, so one that has been made can seem unstable, most of all where that element is among its competing phases.", "r²SCAN can give a metal moments that are too large, or that the real one lacks, and can choose the wrong order."], "caution": "The crystal's structure or ground state is in some doubt; see the notes after the results.", "values": {"is_altermagnet_without_4f_moments": false, "largest_spin_moment_within_a_sphere_without_4f_moments_μB": 2.34}, "structure": {"origin_choice": 2, "cell": {"a": 4.058, "c": 6.561}, "sites": [["Dy", "2c", 0.25, 0.25, 0.3233], ["Fe", "2a", 0.75, 0.25, 0], ["Si", "2c", 0.25, 0.25, 0.8019]], "relaxed_in": "r²SCAN", "starting_structure": "a calculated one from the Materials Project"}, "ground_state": {"method": "r²SCAN", "program": "our DFT code", "energy_above_hull_meV_per_atom": 49, "magnetic_order_without_4f_moments": "antiferromagnetic"}, "notes_on_the_results": {"notes": ["It isn't an altermagnet, since a translation takes one spin's atoms to the other's, which makes the two spins' bands the same at every k-point. None of the orders that were searched is one.", "The remaining notes are on the crystal's structure and ground state.", "Learned potentials relaxed some other structures of this formula and put them higher, and DFT didn't calculate them, so one may still be lower.", "In its magnetic order, a distortion strains the crystal by up to 0.7%, which is averaged out in the structure that is given."]}}